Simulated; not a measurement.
{"formula": "Pd3AgAu2", "space_group": "Cmmm", "property": "optical response and colour of a metal", "method": {"name": "r²SCAN", "program": "dft", "known_error": "In our tests on 21 metals, its reflectance near 633 nm missed the measured one by 4 percentage points in the median, but by 19 to 28 in copper, TiN and AuAl₂, and in an earlier test by 38 in VN."}, "notes": ["The spectrum is that of independent particles, without local fields or spin–orbit coupling. The free electrons' damping isn't calculated, but taken as 0.1 eV. The transitions between bands are smeared by 0.1 eV, and their lifetimes, which would smooth peaks and dips, are left out.", "A reflectance is a flat surface's at normal incidence, and the colour is that of its mirror reflection in daylight. They and ε are means over polarisations. The film is free-standing and has that mean ε, and the sunlight is AM1.5G. The sphere is far smaller than the wavelength, and a value for a range is a mean over photon energy.", "r²SCAN puts the filled d bands of Au too high, so any transitions from them begin too low, in a true metal by some tenths of an eV.", "The lowest plasmon is taken as the first energy at which ε₁ rises through zero with an ε₂ under 2, or under 5 if that zero is sharp."], "structure": {"cell": {"a": 4.009, "b": 12.002, "c": 8.029}, "sites": [["Pd", "4k", 0, 0, 0.2492], ["Pd", "8n", 0, 0.3336, 0.2492], ["Ag", "4i", 0, 0.1671, 0], ["Au", "2b", 0.5, 0, 0], ["Au", "2c", 0.5, 0, 0.5], ["Au", "4j", 0, 0.1669, 0.5]], "relaxed_in": "r²SCAN", "starting_structure": "a calculated one from the Alexandria database"}, "values": {"unscreened_plasma_energy_of_free_electrons_eV": 6.07, "least_unscreened_plasma_energy_over_polarisations_eV": 5.71, "polarisation_of_plasmon_and_onset": "none, as they are those of the mean ε", "lowest_plasmon_eV": null, "interband_onset_eV": null, "reflectance_percent": {"450 nm": 51, "550 nm": 56, "633 nm": 60, "650 nm": 61}, "permittivity_at_633_nm": {"ε1": -6.7, "ε2": 15}, "interband_ε2": {"0.5 eV": 27, "0.75 eV": 26, "1 eV": 24, "1.25 eV": 21, "1.5 eV": 18, "2 eV": 15, "3 eV": 11, "5 eV": 4.9}, "plasmonic_quality_−ε1/ε2_at_633_nm": 0.44, "colour_CIELAB": {"L*": 80, "a*": 1, "b*": 5, "C*": 5}, "sunlight_absorbed_by_an_opaque_piece_percent": 35, "daylight_through_a_10_nm_film_percent": 30, "width_of_hyperbolic_range_eV": 0.0, "absorption_of_a_small_sphere_in_water_um2_per_um3": {"400 to 700 nm": 20, "700 to 1350 nm": 5.5}, "mean_interband_ε2_from_800_to_2500_nm": 23}, "ground_state": {"method": "r²SCAN", "program": "dft", "energy_above_hull_meV_per_atom": 18, "magnetic_order": "none"}, "notes_on_the_results": {"notes": ["The free electrons' plasma energy is 6.07 eV (6.2 along a, 6.3 along b and 5.7 along c). The mean ε₁ first rises through zero at 6.85 eV, but with an ε₂ of 3.2 that is too damped to count as a plasmon. With such a loss a zero counts only if its width is under a fifth of its energy, and this one's width is more than that energy. The mean ε has no plasmon up to 24 eV.", "The mean ε₂ of the transitions between bands is already over 1 at 0.3 eV, the lowest energy that is looked at, so no onset is given.", "The absorption of a small sphere of it in water has no strong, clear peak between 0.5 and 5 eV, but rises to 91 μm² per μm³ by 5 eV. The sphere's plasmon needs ε₁ near −3.5 and a small ε₂.", "From 6.60 eV to 6.97 eV, ε₁ is negative for one polarisation and positive for another. But to count as hyperbolic it has to be larger in size than ε₂ in both, and no such range is 0.05 eV wide. Within that stretch it comes nearest at 6.78 eV, where ε is −0.13 + 3.2i along a, −0.08 + 3.3i along b and 0.12 + 3.2i along c."]}, "run_times": {"this_property": ["r²SCAN single point with independent-particle optics (12 atoms, 324 k-points, 202 bands, k·p interpolation between the k-points): 3.3 min on 4 vCPUs (AMD EPYC)."]}}